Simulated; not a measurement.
{"formula": "Cs2CeCl8", "space_group": "C2/m", "property": "refractive index and optical absorption", "method": {"name": "r²SCAN+rVV10 by independent particles, moved to HSE06's gap, without excitons, local fields, phonons or spin–orbit coupling", "program": "dft", "known_error": "In our tests on 54 crystals with direct gaps over 1.2 eV, it missed the refractive index measured below the gap by 3% on average, while Abbe numbers were about a quarter too high, and absorption near the edge was often only half the measured."}, "notes": ["Local fields, which are strong in a molecule or a molecular ion, would lower the index most along its bonds, and can halve the birefringence. r²SCAN+rVV10 misplaces the f levels of Ce, so the transitions from or to them are unreliable.", "The onsets share the error of HSE06's gap. In our three tests on gaps that end in an empty f level, HSE06 without spin–orbit coupling lay 0 to 1.1 eV above the measured optical gap.", "Coordinates of k are in the reciprocal axes of the conventional cell.", "The remaining notes are on the crystal's structure and ground state.", "The gap of a halide in r²SCAN+rVV10 is typically 25 to 35% too narrow, by our tests."], "caution": "Some of these results are doubtful; see the notes after them.", "structure": {"cell": {"a": 13.066, "b": 7.225, "c": 8.792, "beta": 114.19}, "sites": [["Cs", "4i", 0.2674, 0, 0.7401], ["Ce", "2a", 0, 0, 0], ["Cl", "4i", 0.1711, 0, 0.3016], ["Cl", "4i", 0.4148, 0, 0.4555], ["Cl", "8j", 0.0931, 0.2539, 0.8905]], "relaxed_in": "r²SCAN+rVV10", "starting_structure": "a calculated one from the Alexandria database"}, "values": {"refractive_index_at_long_wavelengths": 1.75, "electronic_permittivity": 3.06, "refractive_index_at_589_nm": 1.81, "refractive_index_at_589_nm_by_polarisation": {"at 3° from c": 1.74, "along b": 1.75, "nearly perpendicular to the bc plane": 1.92}, "birefringence_at_long_wavelengths": 0.156, "birefringence_at_589_nm": 0.18, "abbe_number": 16, "onset_of_direct_absorption_at_1_per_μm_eV": 3.32, "onset_above_band_gap_eV": 0.14, "onset_of_direct_absorption_at_10_per_μm_eV": 3.71, "direct_absorption_at_589_nm_per_μm": 0, "efficiency_of_an_ideal_solar_cell_0.5_μm_thick_by_direct_absorption_percent": 2.1}, "ground_state": {"method": "r²SCAN+rVV10", "program": "dft", "energy_above_hull_meV_per_atom": 45, "magnetic_order": "none"}, "notes_on_the_results": {"notes": ["Every transition is moved up by 1.41 eV, which makes the least direct gap 3.19 eV, as in HSE06. That is also its band gap.", "The transition across r²SCAN+rVV10's least direct gap, at a point near k = (0.11, 0.33, −0.08), is forbidden or nearly so: its Kane energy 2|p|²/m is under 0.01 eV. No transition at that point up to 3.0 eV higher has a mean Kane energy of 1 eV.", "The polarisations' onsets lie close together: their spread, from where one reaches 1 per μm to where all do, is 0.06 eV.", "Up to 10 eV, the mean ε₂, smoothed by 0.1 eV, has peaks of 1.6 at 3.9 eV, 3.8 at 5.5 eV, 0.39 at 6.9 eV and 3.1 at 8.2 eV.", "Sunlight (AM1.5G) offers 1.1 mA/cm² above the band gap of 3.19 eV, of which a film 500 nm thick on a mirror, with no reflection at its front, absorbs 0.8. With only the radiative loss of a perfect absorber with that gap, a film's efficiency would be 2.1%.", "Spin–orbit coupling, which is left out, narrows the band gap by 0.09 eV, and may move the onsets by as much."]}, "run_times": {"this_property": ["HSE06 single point with band energies (11 atoms, 30 k-points, bands at 5 k-points): 3.2 min on 16 vCPUs (Intel Xeon).", "r²SCAN+rVV10 single point with independent-particle optics (11 atoms, 48 k-points, 120 bands, k·p interpolation between the k-points): 87 s on 4 vCPUs (Intel Xeon).", "r²SCAN+rVV10 single point with independent-particle optics (11 atoms, 48 k-points, 1 k-point for the optics, 35 empty bands): 75 s on 4 vCPUs (Intel Xeon).", "Together these used 62 vCPU-minutes."]}}